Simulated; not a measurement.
{"formula": "La2CuO4", "space_group": "Cmce", "property": "magnetic ground state among collinear orders", "method": {"name": "r²SCAN", "program": "dft", "known_error": "On insulators without a U in our tests, it told rightly whether a magnet has a net moment or is an antiferromagnet in 124 of 135, missed measured ordered moments by 0.4 μB on average, and gave an order to 9 of 22 that really have none."}, "notes": ["The moments are spins alone, and a site's is that within a sphere whose radius is about 0.4 of its atom's shortest bond.", "A real form can lie above another if it is made at high pressure or temperature. DFT can also misrank two forms, as r²SCAN puts rutile above anatase, and hcp Co above bcc."], "caution": "Some of these results are doubtful; see the notes after them.", "values": {"magnetic_order": "antiferromagnetic", "kind_of_order_is_decided_in_this_method": true, "net_moment_μB_per_formula_unit": 0.0, "site_moments_μB": {"Cu": [0.5, -0.5]}, "list_of_orders": [{"order": "spins opposed in all of the Cu–Cu pairs at 3.80 Å, all at 7.10 Å and none at 7.13 Å", "energy_meV_per_magnetic_atom": -101}, {"order": "the ground state's order (spins opposed in all of the Cu–Cu pairs at 3.80 Å, none at 7.10 Å and all at 7.13 Å)", "energy_meV_per_magnetic_atom": -101}, {"order": "spins opposed in half of the Cu–Cu pairs at 3.80 Å, none at 7.10 Å and half at 7.13 Å", "energy_meV_per_magnetic_atom": -32}, {"order": "spins opposed in half of the Cu–Cu pairs at 3.80 Å, all at 7.10 Å and half at 7.13 Å", "energy_meV_per_magnetic_atom": -32}, {"order": "parallel spins (0.1 μB on Cu)", "energy_meV_per_magnetic_atom": 0}]}, "structure": {"cell": {"a": 5.313, "b": 13.168, "c": 5.447}, "sites": [["La", "8f", 0, 0.1389, 0.4888], ["Cu", "4a", 0, 0, 0], ["O", "8e", 0.25, 0.4911, 0.25], ["O", "8f", 0, 0.1858, 0.0508]], "relaxed_in": "r²SCAN", "starting_structure": "a measured one from the Crystallography Open Database"}, "measured": ["The measured magnetic order is antiferromagnetic, by neutron diffraction, on a powder (quoted by Tranquada, arXiv:cond-mat/0512115, 2005).", "The measured ordered moment of its Cu atoms is 0.6 μB, at a low temperature, by neutron diffraction, on a single crystal (quoted by Tranquada, arXiv:cond-mat/0512115, 2005).", "A real order can be non-collinear, or repeat over a longer distance than any of the few arrangements that are calculated.", "An ordered moment that is measured by neutrons includes the orbital part, and in an antiferromagnet is lowered by zero-point fluctuations of the spins, while a calculated one is the spin within a sphere."], "ground_state": {"method": "r²SCAN", "program": "dft", "energy_above_hull_meV_per_atom": 25}, "notes_on_the_results": {"notes": ["By their coarse meshes of k-points, the list's energies can be several meV off.", "The crystal lies 25 meV per atom above another structure of this formula, one from the Materials Project in space group I4/mmm.", "Spins are opposed in all of the Cu–Cu pairs at 3.80 Å and in none at 5.31 Å. The spins form alternating (001) layers, 2.7 Å apart. The pairs that O bridges at over 140° are Cu–O–Cu at 3.80 Å (173°), all opposed.", "This is the lowest state found from nine collinear starts. The list's distances and energies, per Cu, are from rougher runs with fewer k-points, on the structure relaxed from parallel spins. With the full k-points, and relaxed only where that promised a gain, this state lies 99 meV per Cu below parallel spins. The list leaves out further states, from −29 up. In the list, the state at 0 is a metal.", "Without a U, the gap in r²SCAN of a compound with moments on an open d shell can be several times too narrow."]}}